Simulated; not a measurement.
{"formula": "GdAlO3", "space_group": "Pnma", "property": "relaxed structure and ground state", "method": {"name": "r²SCAN+rVV10", "program": "dft", "in_general": "The crystal is relaxed with density functional theory in a plane-wave PAW code, using r²SCAN+rVV10, with spin. That is r²SCAN, a meta-GGA functional, with the nonlocal rVV10 term for dispersion forces. DFT starts from a learned potential's guess (PET-MAD or PET-OMat) where that lies near the starting structure, and from the starting structure too where the guess goes far. A few collinear magnetic orders are tried wherever a moment survives, and the relaxation keeps the starting symmetry unless such an order lowers it. All this is at 0 K, for perfectly ordered crystals, without zero-point energy, spin–orbit coupling or a Hubbard U."}, "values": {"volume_Å3_per_atom": 10.28, "density_g_per_cm3": 7.5, "formation_energy_eV_per_atom": -3.657, "cohesive_energy_eV_per_atom": 6.97, "band_gap_eV": 4.85, "least_direct_gap_eV": 4.89, "magnetic_order": "antiferromagnetic", "net_spin_moment_μB_per_formula_unit": 0.0, "largest_atomic_spin_moment_μB": 6.86}, "structure": {"cell": {"a": 5.287, "b": 7.425, "c": 5.237}, "sites": [["Gd", "4c", 0.0381, 0.25, 0.4914], ["Al", "4a", 0, 0, 0], ["O", "4c", 0.4859, 0.25, 0.5734], ["O", "8d", 0.2154, 0.539, 0.7159]], "relaxed_in": "r²SCAN+rVV10", "starting_structure": "a measured one from the Crystallography Open Database", "before_relaxation": {"space_group": "Pnma", "cell": {"a": 5.305, "b": 7.449, "c": 5.254}, "sites": [["Gd", "4c", 0.0378, 0.25, 0.4919], ["Al", "4a", 0, 0, 0], ["O", "4c", 0.4861, 0.25, 0.5721], ["O", "8d", 0.215, 0.5382, 0.7153]]}}, "measured": ["Measured at 295 K: a = 5.305 Å, b = 7.449 Å and c = 5.254 Å (Acta Crystallographica C, 2004; COD 2014561). The relaxed volume is 1.0% smaller. In the measured cell, the relaxed fractional coordinates put every atom within 0.01 Å of its measured place."], "notes_on_the_results": {"notes": ["Relaxed GdAlO₃: space group Pnma, 20 atoms in the primitive cell, 10.28 Å³ per atom, 7.50 g/cm³", "Neighbours: Gd has 10 O (8 at 2.30 to 2.62 and 2 at 2.95 to 2.97 Å) [2 more O at 3.14 Å]. Al has 6 O at 1.90 Å [AlO₆ octahedron]. O1 has 2 Al at 1.90 Å (156° apart) and 4 Gd (2 at 2.30 to 2.41 and 2 at 2.95 to 2.97 Å). O2 has 2 Al at 1.90 Å (157° apart) and 3 Gd (1 at 2.33, 1 at 2.50 and 1 at 2.62 Å). The shortest Gd–Al distance is 3.07 Å, Gd–Gd 3.66 Å and Al–Al 3.71 Å.", "Formation energy: −3.657 eV per atom, from ferromagnetic hcp Gd (space group P6_3/mmc), fcc Al (space group Fm-3m) and O₂ molecules.", "Magnetism: antiferromagnetic, with no net moment. Spins are opposed in all of the Gd–Gd pairs at 3.66 Å and in all at 3.74 Å. The spins form alternating (110) layers, 2.2 Å apart. The pairs that O bridges at over 140° are Gd–O–Gd at 5.07 to 5.29 Å (161 to 168°), all parallel. The moments within atomic spheres, whose radii are about 0.4 of each atom's shortest bond and so grow with it, are Gd ±6.86 μB.", "This is the lowest state found from 13 collinear starts. On the structure relaxed from parallel spins, rougher runs with fewer k-points give the states these energies in meV per Gd, by the share of Gd–Gd pairs that are opposed: this order (all at 3.66 Å, all at 3.74 Å, none at 5.07 Å, none at 5.24 Å and none at 5.29 Å), −2.4; all at 3.66 Å, half at 3.74 Å, half at 5.07 Å, none at 5.24 Å and none at 5.29 Å, −1.9; half at 3.66 Å, all at 3.74 Å, half at 5.07 Å, all at 5.24 Å and all at 5.29 Å, −1.5; all at 3.66 Å, none at 3.74 Å, all at 5.07 Å, none at 5.24 Å and none at 5.29 Å, −1.4; parallel, 0. With the full k-points, and relaxed only where that promised a gain, this state lies 2.4 meV per Gd below parallel spins. This order promised next to none, so its structure is the one to which the parallel start relaxed. The list leaves out further states, from −1.3 up.", "Band gap (r²SCAN+rVV10): 4.85 eV, indirect, from the zone-boundary point k = (0.5, 0, 0.5) to the zone-boundary point k = (0.5, 0, 0). The least direct gap is 4.89 eV, at Γ. Here k is in the reciprocal axes of the conventional cell."]}, "run_times": {"this_calculation": ["r²SCAN+rVV10 single point, 8 runs (20 atoms, spin-polarised): from 45 s to 84 s (both of those: 36 k-points, light settings) on 4 vCPUs (Intel Xeon), summing to 9.0 min.", "r²SCAN+rVV10 single point, 11 runs (spin-polarised): from 11 s (40 atoms, 16 k-points, light settings) to 39 s (20 atoms, 200 k-points) on 16 vCPUs, summing to 4.0 min.", "r²SCAN+rVV10 relaxation (20 atoms, 54 k-points, spin-polarised, 7 steps): 86 s on 16 vCPUs (Intel Xeon).", "r²SCAN+rVV10 single point with band energies, 3 runs (20 atoms, 200 k-points, spin-polarised): from 47 s (bands at 22 k-points) to 90 s (bands at 18 k-points) on 16 vCPUs, summing to 3.2 min.", "Together these used 2.9 vCPU-hours."]}}